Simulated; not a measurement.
{"formula": "Mg3HfFe8", "space_group": "R3m", "property": "relaxed structure and formation energy", "method": {"name": "r²SCAN", "program": "dft", "known_error": "On magnetic metals in our tests, it missed measured formation enthalpies by 0.08 eV per atom and volumes by 2% on average. Its competing phases and elements may have used any of our builds. Put on one zero, their energies agreed within 0.13 meV per atom in nine of ten, but about one magnetic run in fifty ended in another state."}, "notes": ["A learned potential took the relaxation's first steps, and DFT finished it. No distortion of lower symmetry was looked for, except any that an order of spins or orbitals brings, so the crystal may be unstable against one.", "The values with spin–orbit coupling rest on a further run, with no atom moved and the spins started along c. All the others leave it out.", "The hull is built from a list of measured and predicted phases of these elements, in the same method. Most of those were relaxed by a learned potential and then loosely by DFT, which in a few left the potential's cell as it was.", "In our tests the cohesive energies of 22 transition metals missed by 0.4 eV per atom on average, and a compound carries its elements' errors in proportion.", "The states at the Fermi level are averaged over about 0.1 eV.", "A label such as Mg1 counts that element's sites, in the structure's order.", "Our list of phases has no other structure of this formula, so none was compared.", "r²SCAN puts the magnetic metals Cr, Fe and Co too low in energy beside many of their compounds, so one that has been made can seem unstable, most of all where that element is among its competing phases. In our tests, the formation energies of CoSb, Co₂P, Zr₂Co, HfCo₂, FeGe, FeSi and Cr₃Si lay about 0.1 to 0.2 eV per atom above measured ones, but those of Pt's alloys with Cr or Fe (CrPt₃, FePt, FePt₃ and Fe₃Pt) lay about as far below.", "r²SCAN can give a metal moments that are too large, or that the real one lacks, and can choose the wrong order."], "structure": {"cell": {"a": 4.956, "c": 24.304}, "sites": [["Mg", "3a", 0, 0, 0], ["Mg", "3a", 0, 0, 0.1246], ["Mg", "3a", 0, 0, 0.4978], ["Hf", "3a", 0, 0, 0.6232], ["Fe", "3a", 0, 0, 0.3107], ["Fe", "3a", 0, 0, 0.8118], ["Fe", "9b", 0.1661, 0.8339, 0.8952], ["Fe", "9b", 0.1676, 0.8324, 0.3944]], "relaxed_in": "r²SCAN", "before_relaxation": {"source": "a calculated one from the Alexandria database", "space_group": "R3m", "cell": {"a": 4.891, "c": 23.876}, "sites": [["Mg", "3a", 0, 0, 0], ["Mg", "3a", 0, 0, 0.1237], ["Mg", "3a", 0, 0, 0.4966], ["Hf", "3a", 0, 0, 0.6227], ["Fe", "3a", 0, 0, 0.3109], ["Fe", "3a", 0, 0, 0.8111], ["Fe", "9b", 0.1657, 0.8343, 0.8944], ["Fe", "9b", 0.1671, 0.8329, 0.3936]]}}, "values": {"formation_energy_eV_per_atom": 0.056, "energy_above_hull_meV_per_atom": 123, "cohesive_energy_eV_per_atom": 4.01, "band_gap_eV": 0.0, "states_at_fermi_level_per_eV_per_atom": 0.75, "unenhanced_sommerfeld_coefficient_mJ_per_K2_per_mol_of_atoms": 1.77, "density_g_per_cm3": 6.73, "volume_Å3_per_atom": 14.36, "magnetic_order": "ferrimagnetic", "kind_of_order_is_decided_in_this_method": true, "net_moment_μB_per_formula_unit": 18.18, "formation_energy_with_spin_orbit_eV_per_atom": 0.055, "band_gap_with_spin_orbit_eV": 0.0, "states_at_fermi_level_with_spin_orbit_per_eV_per_atom": 0.77, "dimensions_of_bonding": 3, "is_polar": true, "nearest_neighbours_Å": {"Fe–Fe": 2.46, "Hf–Fe": 2.89, "Mg–Fe": 2.89}, "neighbours": {"Mg1": "12 Fe (6 at 2.89, 3 at 2.91 and 3 at 2.92 Å), 1 Mg at 3.03 Å and 3 Hf at 3.05 Å", "Mg2": "12 Fe (3 at 2.90, 3 at 2.91 and 6 at 2.92 Å) and 4 Mg (3 at 3.02 and 1 at 3.03 Å)", "Mg3": "12 Fe (3 at 2.89, 3 at 2.90 and 6 at 2.93 Å), 3 Mg at 3.02 Å and 1 Hf at 3.05 Å", "Hf": "12 Fe (6 at 2.89 and 6 at 2.91 Å) and 4 Mg at 3.05 Å", "Fe1": "6 Fe (3 at 2.46 and 3 at 2.49 Å), 3 Hf at 2.91 Å and 3 Mg at 2.91 Å [icosahedron]", "Fe2": "6 Fe (3 at 2.48 and 3 at 2.49 Å) and 6 Mg at 2.90 Å [icosahedron]", "Fe3": "6 Fe at 2.46 to 2.49 Å, 2 Hf at 2.89 Å and 4 Mg (1 at 2.91, 1 at 2.92 and 2 at 2.93 Å) [icosahedron]", "Fe4": "6 Fe (2 at 2.46 and 4 at 2.49 Å), 5 Mg (3 at 2.89 and 2 at 2.92 Å) and 1 Hf at 2.91 Å [icosahedron]"}, "lowest_mixture_of_other_formulas": [{"formula": "HfFe5", "space_group": "F-43m", "share_of_atoms": 0.5, "formation_energy_eV_per_atom": -0.133, "structure_is_by_analogy": true}, {"formula": "Fe", "share_of_atoms": 0.25}, {"formula": "Mg", "share_of_atoms": 0.25}], "energy_above_that_mixture_meV_per_atom": 123}, "notes_on_the_results": {"notes": ["The formation energy is relative to hcp Mg, hcp Hf and ferromagnetic bcc Fe."]}, "run_times": {"relaxation_and_ground_state": ["The learned potential PET-OMat, first guess at the structure, which DFT may not use (12 atoms): 13 s on 4 vCPUs (AMD EPYC).", "r²SCAN single point, 2 runs (12 atoms, spin-polarised): 70 s (64 k-points) and 76 s (196 k-points, light settings) on 4 vCPUs (Intel Xeon).", "r²SCAN relaxation, 5 runs (spin-polarised): from 18 s (12 atoms, 256 k-points, 6 steps) to 2.4 min (12 atoms, 256 k-points, 9 steps) on 16 vCPUs, summing to 4.6 min.", "r²SCAN single point, 10 runs (12 atoms, light settings): from 14 s to 60 s (both of those: 196 k-points, spin-polarised) on 4 vCPUs, summing to 5.9 min.", "r²SCAN single point, 15 runs (spin-polarised): from 9 s (24 atoms, 98 k-points, light settings) to 88 s (24 atoms, 256 k-points) on 16 vCPUs, summing to 6.1 min.", "r²SCAN single point with band energies (12 atoms, 512 k-points, bands at 150 k-points, spin-polarised): 27 s on 16 vCPUs (AMD EPYC).", "r²SCAN single point with density of states (12 atoms, 108 k-points, 864-point k-mesh for the density of states, spin-polarised): 13 s on 16 vCPUs (AMD EPYC).", "r²SCAN+SOC single point with density of states (12 atoms, 108 k-points, 864-point k-mesh for the density of states): 56 s on 16 vCPUs (Intel Xeon).", "Together these used 3.9 vCPU-hours."]}}